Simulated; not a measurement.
{"formula": "Sr2AgSi3", "space_group": "Fmmm", "property": "orbital make-up of the electronic states", "method": {"name": "r²SCAN, with Löwdin's projections of the states", "program": "our DFT code", "known_error": "In our tests on 61 crystals, our DFT code and VASP agreed within 0.05 eV on a centre and 1 point on a share nine times in ten, but another choice of orbitals often changes a share by 10 to 60% of itself, and typically moves a centre by 0.1 eV, or by 0.3 for an early metal's d and 0.7 for a metal's p."}, "notes": ["Our DFT code projects the states on free atoms' orbitals, made orthogonal by Löwdin's method, and our own script averages over energy, so counts and shares are approximate.", "A shell's centre is the mean energy of the middle 80% of its filled states, over all its element's atoms, and its marks are the means around their 10% and 90% points. Its count includes its share of the bonds, so a formally empty shell has one too.", "Energies are from the Fermi level, and states are counted down to −12 eV, or −17 for Si 3p. A shell may have gaps between its marks, so its centre is a mean and needn't be a level. Weight in a distant band can pull a mark far out, and the centre too.", "Densities of states are of both spins, and are converged to about 5%, except beside narrow peaks and in dips. Those at the Fermi level are averaged over about 0.1 eV, so beside a steep edge they take in its tail.", "The rest of the states lies in shells that aren't named, such as most elements' outer s, or in no orbital, as between the atoms. Most metals' empty p shells aren't projected on, so their neighbours' counts and shares take in part of that weight.", "The empty d shell of Sr is projected on for the shares, and not for the counts.", "The d shell of Sr is wide enough to take in part of the neighbours' states, so its weight at the Fermi level can be too high."], "values": {"filled_shells": {"Ag 4d": {"electrons_per_atom": 9.8, "centre_eV": -5.62, "lower_mark_eV": -6.3, "upper_mark_eV": -4.7}, "Si 3p": {"electrons_per_atom": 3.5, "centre_eV": -2.89, "lower_mark_eV": -6.9, "upper_mark_eV": -0.8}}, "states_at_the_fermi_level_per_eV_per_atom": 0.12, "mean_states_per_eV_per_atom_in_ranges_from_the_fermi_level": {"−1.5 to 0 eV": 0.34, "−0.3 to 0 eV": 0.13, "0 to 0.3 eV": 0.15, "0 to 1.5 eV": 0.32}, "shares_at_the_fermi_level_percent": {"Si 3p": 46, "Sr 4d": 40, "Ag 4d": 1, "the rest": 13}, "states_at_the_fermi_level_per_eV_per_atom_of_its_element": {"Sr 4d": 0.14, "Ag 4d": 0.01, "Si 3p": 0.11}}, "structure": {"cell": {"a": 8.458, "b": 9.287, "c": 14.616}, "sites": [["Sr", "8f", 0.25, 0.25, 0.25], ["Sr", "8h", 0, 0.2478, 0], ["Ag", "8i", 0, 0, 0.3336], ["Si", "8i", 0, 0, 0.1613], ["Si", "16n", 0.2431, 0, 0.0807]], "relaxed_in": "r²SCAN", "starting_structure": "a calculated one, made by putting other elements into a structure from the Materials Project or the Crystallography Open Database and relaxing it with the learned potential PET-OMat"}, "ground_state": {"method": "r²SCAN", "program": "our DFT code", "energy_above_hull_meV_per_atom": 0, "magnetic_order": "none"}, "notes_on_the_results": {"notes": ["Within 1.5 eV of the Fermi level the density of states, per eV and atom and averaged over about 0.1 eV, is highest (0.66) at −0.95 eV. It stays above half of that from −1.23 to −0.53 eV. Within 1.5 eV of the Fermi level it is lowest (0.12) at the Fermi level."]}, "run_times": {"this_property": ["Our DFT code, r²SCAN single point with density of states, 2 runs (12 atoms, 6×6×6 k-mesh, 12×12×12 k-mesh for the density of states): 35 to 37 s each on 16 vCPUs (AMD EPYC).", "Of these, the runs added for the analysis of the shells (methods run: r²SCAN) used 9.3 vCPU-minutes.", "Of these, the runs added for the analysis of the Fermi level (methods run: r²SCAN) used 9.9 vCPU-minutes.", "A calculation may also rest on runs that weren't added for it."]}}